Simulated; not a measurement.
{"fragment": "CNH", "formula": "CHN", "face": "RuAl(110)", "about": "Part of a network of reactions for the thermal atomic layer deposition of RuAl on itself. The slab was cut from the crystal at rev-vdW-DF2's lattice (a = 2.993 Å), and is 6.3 Å thick, with its lowest 50% of atoms held and Al and Ru outermost. In rev-vdW-DF2 its surface energy is 42% above that of the lowest face that was tried, (100), at chemical potentials midway between those of the film's equilibria with its two neighbouring solids. In rev-vdW-DF2's tests of this slab with Cl, CO and an adatom, a finer k-mesh than the energies' moved an energy of adsorption by up to 0.007 eV (0.4%), a wider cell (where the site was the same) by 0.01 eV (0.6%), and more held layers by 0.05 eV (2.7%), where the percentages are of those energies' mean size. The clean slab has no moment in rev-vdW-DF2, but r²SCAN+rVV10 has a magnetic state that is 1 meV an atom lower, which isn't used.", "method": "Plane-wave PAW DFT. rev-vdW-DF2 made the structures and vibrations, from starts that learned potentials proposed, and r²SCAN+rVV10, optB88-vdW and RPBE are single points on those structures. optB88-vdW is close kin to rev-vdW-DF2, so their agreement shows little, and RPBE has no dispersion, so it binds large fragments too weakly. A star marks what is adsorbed. Each fragment is alone in its cell on a clean face, where a film that grows is crowded and rough. Energies are electronic, with no zero-point energy unless they say so. The slab is Al32Ru32, with its lowest 32 atoms held, in a cell of 1.01 nm² by 22.5 Å, with a dipole correction. Its k-mesh is 2×2 shifted for structures and 3×3 for energies, which are extrapolated from a Gaussian smearing of 0.2 eV. Each energy had a search for lower electronic states. rev-vdW-DF2's also tested for a magnet, and the other methods have spin only where it found one. Free molecules and solids were relaxed in rev-vdW-DF2 too, in cells and meshes of their own, and each method has one cutoff for them and the slab. Atoms count as bonded within 1.22 times the sum of their covalent radii plus 0.1 Å, and hollows of different stacking aren't told apart. Wavenumbers are with the slab held still, so by the reduced mass the stretch of a bond to one of its atoms is too low, by up to about half where that atom is much the lighter.", "search": "The learned potential PET-MAD relaxed 40 starts, which were made by docking it at random sites. It then tried 16 changes to the lowest. Another learned potential relaxed 96 more starts. DFT relaxed 5 of the proposed structures.", "known_errors": ["Against 9 binding energies of H, O and small molecules on Ru, Rh and Ir, derived from measurements, the mean absolute error was 0.33 eV (29% of the mean size) in rev-vdW-DF2, 0.49 (43%) in r²SCAN+rVV10, 0.33 (29%) in optB88-vdW and 0.29 (25%) in RPBE. In rev-vdW-DF2, all of them were too strong. RPBE's error is mostly that of NH₃ and two alkanes, which it binds too weakly or not at all. In rev-vdW-DF2, 7 differences between them of over 0.2 eV (0.61 on average) were 25% off, and 100% had the right sign. So rev-vdW-DF2 missed our pass mark (0.2 eV and 25%, with differences under 50% off and 85% right in sign). Trends between faces are barely tested. No measured case had a halogen, a precursor or a large ligand, or was on Mo or a compound.", "A random 75 early fragments were searched again, about three times as hard and from another seed. In rev-vdW-DF2 that found a state over 0.1 eV lower (3% of a mean formation energy) in 6 of them, by at most 0.8 eV. The larger ones among them had had about 50 to 65 starts on PET-MAD, where later ones have 112."], "formation_energy_eV": {"reaction": "CH4(g) + NH3(g) → CNH* + 3 H2(g)", "rev-vdW-DF2": 1.28, "r²SCAN+rVV10": 1.41, "optB88-vdW": 1.31, "RPBE": 1.91, "range": "0.63 eV, 43% of their mean size (0.13 eV without RPBE)", "signs": "agree"}, "in_rev-vdW-DF2": {"bonded": "C to 2 Ru; N to 1 Ru", "bonds_to_the_slab_Å": {"C1–Ru(s)": [1.9, 2.18], "N2–Ru(s)": [2.18]}, "own_bonds_Å": {"C1–N2": 1.26, "N2–H3": 1.02}, "bader_charge_e": -0.58, "bader_charges_e": {"C1": 0.26, "N2": -1.27, "H3": 0.44}, "work_function_eV": {"clean": 4.91, "with_it": 4.47}, "d_band_centre_of_the_bonded_atoms_when_clean_eV": -0.83, "largest_move_of_a_slab_atom_Å": 0.16, "wavenumbers_cm-1": "104 134 243 291 305 443 870 1598 3453", "poses_and_their_eV_above_it_on_the_structures_mesh": [["C to 2 Ru; N to 1 Ru", 0.0], ["C to 2 Ru", 0.12], ["C to 1 Ru", 0.25], ["C to 1 Al and 2 Ru; N to 1 Al and 1 Ru", 0.28]], "structure_Å": "C1 0.00 0.00 1.49; N2 -0.60 -0.85 2.20; H3 -0.70 -0.96 3.20; Ru(s) -0.97 -1.37 0.11; Ru(s) 0.77 1.08 0.13"}, "run_times": ["a search for a fragment's poses with the learned potential PET-MAD (67 atoms): 160 s on 16 vCPUs (Intel Xeon).", "relaxations with a learned potential, and not DFT (67 atoms): 14 s on one shared H100.", "rev-vdW-DF2 relaxation of a slab, 6 runs (64 to 67 atoms): 22 to 166 s each on 16 vCPUs (AMD EPYC, Intel Xeon).", "rev-vdW-DF2 single point on a slab, with a search for lower electronic states, 3 runs (64 to 67 atoms): 40 to 566 s each on 16 vCPUs (AMD EPYC, Intel Xeon).", "r²SCAN+rVV10 single point on a slab, with a search for lower electronic states, 2 runs (64 to 67 atoms): 60 to 100 s each on 16 vCPUs (AMD EPYC).", "optB88-vdW single point on a slab, with a search for lower electronic states, 2 runs (64 to 67 atoms): 30 to 61 s each on 16 vCPUs (AMD EPYC, Intel Xeon).", "RPBE single point on a slab, with a search for lower electronic states, 2 runs (64 to 67 atoms): 20 to 22 s each on 16 vCPUs (AMD EPYC, Intel Xeon).", "rev-vdW-DF2 force constants of an adsorbate by finite differences in the DFT code (67 atoms): 225 s on 16 vCPUs (AMD EPYC)."]}